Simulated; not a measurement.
{"material": "amorphous SiO₂/largely crystalline HfO₂ with an oxide layer of 50% Dy and 50% V", "family": "dipole layers between amorphous silica and largely crystalline hafnia", "design": {"dopant": "Dy", "codopant": "V", "share": 50}, "added_cations_1e14_per_cm2": {"Dy": 3.63, "V": 3.63}, "method": "Learned potentials made this structure. NEP89 quenched the two films, and PET-MAD relaxed them, and then, with every mass set to 25 u, melted the middle of the stack at 5000 K, held it at 3200 K for 4.5 ps, cooled it to 1400 K in 9 ps and then to 100 K, and relaxed it. r²SCAN in our DFT code at 500 eV (PAW, Γ point, dipole correction) then relaxed it for up to 12 steps, towards 0.12 eV/Å. Atoms tagged 0 stayed where the potentials put them, and those tagged 2 moved as one body. The undoped stacks' and crystalline oxides' values were calculated beforehand in our DFT code, with the same PAW files. A threshold shift is the vacuum step of a blank, which is the same stack with a layer of HfO₂, less this stack's. The learned potential is poor for open 4f shells, so it melted Y in place of Dy, and only the DFT relaxation tells the two apart. There Dy is trivalent, with its 4f electrons held in the core, so their levels are left out of the gap.", "check_against_measurements": "This method missed its check: for six elements, differences between mean shifts were 0.32 V off, where 0.25 was allowed and predicting no change gives 0.44. That supports a large change's direction, and not its size. The other quantities are unchecked. Measured with Dy alone, in other stacks: about −0.25 V from a 1 nm cap, of which an unknown share reached the interface (Van Elshocht et al., Journal of Vacuum Science and Technology B 27, 209, 2009). No measured shift was compared for V.", "limits": "There is no silicon channel, gate metal or fixed charge, and the layer was put at the interface by hand. The potentials have no explicit long-range electrostatics. PET-MAD's energies favour large dipoles more than r²SCAN's do, so it probably exaggerates differences between layers. The slab's free faces can set its gap. The melt's height is fixed by an assumed volume for each oxide, which the added thickness mostly repeats.", "note": "This is one small glass. Its step scatters from glass to glass by 0.6 to 1.2 V, depending on the layer, so only the mean of many is a prediction. A state's shares are as our DFT code divides it among the atoms, and another division would give other shares.", "caution": "Some of these results are doubtful; see the notes after them.", "zero_of_the_shifts": "The blank only adds HfO₂ to HfO₂, which should shift nothing, yet its vacuum step lies 0.26 ± 0.05 V from that of the stack with no layer, for an unknown cause. So the zero of these shifts is unsure by about that much, and those from the blank were mostly more negative than the measured ones.", "threshold_shift_of_all_cells_V": {"mean": -0.297, "standard_error": 0.083, "cells": 126, "mean_from_the_stack_with_no_layer": -0.037}, "r2SCAN": {"vacuum_step_hafnia_less_silica_eV": -1.095, "slab_gap_eV": 2.079, "highest_filled_state_shares": {"O": 0.95, "Si": 0.02, "Hf": 0.01, "V": 0.0, "Dy": 0.02}, "lowest_empty_state_shares": {"O": 0.28, "Si": 0.0, "Hf": 0.02, "V": 0.68, "Dy": 0.0}, "threshold_shift_V": -0.333, "largest_force_left_eV_per_angstrom": 0.108, "dopants": {"Dy": {"effective_coordination_number": 5.24, "oxygen_bond_angstrom": 2.237, "share_of_its_oxygens_on_Si": 0.3, "share_of_its_oxygens_on_Hf": 0.6}, "V": {"effective_coordination_number": 3.94, "oxygen_bond_angstrom": 1.738, "share_of_its_oxygens_on_Si": 0.12, "share_of_its_oxygens_on_Hf": 0.62}}, "Si_O_Si_bridges": 44, "oxygens_on_one_Si": 8, "O_O_bonds": 0}, "structure_from_the_learned_potentials": {"cell_angstrom": [10.5, 10.5, 30.0], "elements": "O Si Si Si O O O Si O O O Si Si O Si O Si Si Si O Si O O Si O O O Si Si O O O O O Si O O Si O O Si O O O O Si O O Si O O O O Si O Si O O O Si Si O O Si O O O O O O O O O O O O O O O Hf O O O Hf O O O Hf O O Hf O Hf O O O O Hf O O O Hf O O Hf O O Hf Hf Hf O O O Hf O Hf O O O O O Hf Hf Hf Hf O O O Hf Hf O O Hf O O O Hf Hf Hf O Hf O O O O O V O O O V O Dy O O V V O Dy O Dy O O O O O O Dy", "tags": "001111000001101110010001101001100011101001111100110101001111100011011110122121111112121212212111211222211221211221212212121221111222122211212221111111111111111111111111", "positions_angstrom": [[3.377, 3.662, 6.098], [4.443, 4.417, 7.082], [7.168, 6.575, 9.226], [2.898, 10.236, 12.355], [6.405, 5.22, 13.064], [4.172, 4.554, 11.219], [4.053, 10.207, 8.547], [3.452, 9.07, 7.544], [10.32, 10.194, 5.912], [0.429, 7.787, 7.195], [9.6, 4.135, 7.409], [5.78, 6.691, 13.372], [4.601, 0.417, 9.939], [0.727, 4.237, 5.454], [7.467, 0.721, 14.143], [4.1, 10.11, 11.255], [9.452, 8.552, 10.151], [1.226, 7.245, 8.543], [0.24, 4.218, 8.528], [1.964, 5.949, 11.989], [5.361, 7.169, 7.026], [0.87, 9.965, 8.366], [9.397, 2.346, 5.421], [8.37, 8.355, 13.148], [0.77, 1.235, 10.195], [4.699, 8.564, 6.64], [10.034, 3.866, 9.895], [9.644, 3.925, 5.822], [10.428, 0.563, 9.042], [4.064, 1.926, 10.046], [9.277, 10.077, 9.669], [4.219, 6.012, 6.959], [7.773, 5.666, 8.054], [6.551, 6.678, 6.034], [1.422, 2.155, 11.353], [8.533, 1.944, 10.76], [8.527, 4.335, 11.957], [0.819, 9.331, 6.866], [6.3, 0.303, 15.132], [2.749, 7.837, 8.381], [1.814, 3.294, 6.301], [8.253, 7.684, 9.588], [2.374, 1.292, 12.314], [5.386, 6.754, 14.968], [8.403, 1.847, 14.774], [3.438, 5.486, 12.375], [6.019, 4.172, 6.689], [0.948, 5.666, 8.639], [6.984, 1.627, 11.164], [6.936, 0.96, 12.622], [9.992, 1.498, 7.788], [9.288, 8.462, 11.786], [1.41, 1.772, 5.89], [3.671, 3.49, 10.086], [2.364, 9.515, 6.416], [7.235, 5.285, 6.544], [4.436, 6.817, 12.496], [2.116, 3.377, 10.553], [0.394, 7.826, 9.875], [9.433, 3.219, 11.237], [6.936, 4.58, 11.679], [4.112, 3.984, 8.606], [5.928, 7.349, 8.554], [10.37, 1.303, 6.207], [6.776, 5.68, 10.498], [0.161, 2.761, 12.18], [1.483, 3.366, 7.899], [7.482, 8.072, 16.127], [6.228, 0.651, 10.092], [6.335, 3.132, 11.243], [3.458, 4.828, 13.873], [8.346, 4.826, 5.428], [6.547, 4.257, 19.617], [3.43, 5.329, 22.762], [10.428, 0.078, 22.759], [8.729, 1.276, 20.886], [6.928, 7.856, 22.572], [6.875, 6.716, 18.553], [8.728, 9.113, 20.897], [3.615, 8.255, 20.504], [3.494, 6.88, 19.069], [1.67, 6.952, 20.867], [3.707, 4.26, 19.388], [10.43, 3.855, 24.147], [2.602, 1.881, 18.664], [8.678, 2.561, 24.519], [8.879, 3.739, 20.344], [1.679, 1.191, 23.041], [4.474, 0.488, 17.72], [5.178, 7.813, 24.527], [3.43, 3.853, 24.144], [0.078, 9.14, 19.146], [5.181, 1.19, 23.041], [1.819, 1.03, 16.609], [0.751, 9.302, 14.791], [7.392, 9.305, 18.834], [3.428, 2.602, 22.558], [9.058, 10.413, 19.239], [0.429, 3.198, 16.007], [1.683, 5.001, 24.578], [3.429, 0.075, 22.756], [8.679, 6.447, 23.059], [1.678, 2.561, 24.512], [10.365, 6.07, 19.099], [9.472, 8.872, 15.801], [8.679, 10.258, 24.575], [10.43, 5.331, 22.766], [6.956, 8.195, 20.436], [10.428, 9.11, 24.154], [3.26, 2.598, 20.471], [5.28, 6.681, 20.893], [5.179, 2.56, 24.513], [10.422, 2.606, 22.56], [8.374, 5.258, 19.191], [5.18, 5.0, 24.577], [10.255, 7.748, 20.44], [10.42, 7.857, 22.572], [8.676, 7.814, 24.534], [7.372, 1.567, 18.506], [6.928, 2.604, 22.559], [5.273, 9.249, 20.596], [8.678, 1.194, 23.044], [7.068, 2.419, 20.3], [5.181, 6.442, 23.055], [6.93, 3.853, 24.147], [9.355, 7.454, 14.062], [5.182, 8.354, 17.202], [5.115, 5.584, 17.066], [1.925, 5.467, 19.29], [3.429, 9.109, 24.15], [6.931, 5.329, 22.764], [1.68, 10.256, 24.572], [0.118, 2.674, 20.323], [5.178, 10.256, 24.573], [1.676, 7.814, 24.526], [8.681, 5.002, 24.579], [3.529, 5.538, 15.729], [5.128, 5.608, 19.13], [6.929, 9.108, 24.153], [1.643, 4.023, 20.761], [1.679, 6.443, 23.055], [6.93, 0.076, 22.759], [3.427, 7.854, 22.57], [8.495, 6.602, 20.824], [8.665, 4.432, 17.402], [10.076, 7.433, 16.802], [2.896, 0.215, 17.97], [0.974, 3.83, 18.353], [3.093, 3.538, 16.335], [1.73, 9.218, 12.018], [1.779, 2.727, 17.004], [2.48, 7.282, 14.734], [9.012, 2.224, 16.81], [6.87, 7.827, 12.94], [10.172, 1.583, 18.696], [6.163, 7.19, 16.702], [2.403, 8.979, 15.087], [2.763, 9.726, 19.369], [0.842, 7.524, 12.752], [2.124, 5.834, 17.123], [0.021, 5.39, 16.75], [8.907, 10.404, 16.97], [2.736, 9.22, 16.697], [8.408, 9.787, 13.946], [5.156, 1.82, 20.788], [1.651, 1.413, 20.988], [3.368, 9.903, 13.92], [6.471, 10.328, 17.174]]}, "structure_after_r2SCAN": {"cell_angstrom": [10.5, 10.5, 30.0], "elements": "O Si Si Si O O O Si O O O Si Si O Si O Si Si Si O Si O O Si O O O Si Si O O O O O Si O O Si O O Si O O O O Si O O Si O O O O Si O Si O O O Si Si O O Si O O O O O O O O O O O O O O O Hf O O O Hf O O O Hf O O Hf O Hf O O O O Hf O O O Hf O O Hf O O Hf Hf Hf O O O Hf O Hf O O O O O Hf Hf Hf Hf O O O Hf Hf O O Hf O O O Hf Hf Hf O Hf O O O O O V O O O V O Dy O O V V O Dy O Dy O O O O O O Dy", "tags": "001111000001101110010001101001100011101001111100110101001111100011011110122121111112121212212111211222211221211221212212121221111222122211212221111111111111111111111111", "positions_angstrom": [[3.377, 3.662, 6.098], [4.443, 4.417, 7.082], [7.168, 6.573, 9.222], [2.953, 10.242, 12.293], [6.408, 5.216, 13.043], [4.203, 4.556, 11.166], [4.053, 10.207, 8.547], [3.452, 9.07, 7.544], [10.32, 10.194, 5.912], [0.429, 7.787, 7.195], [9.6, 4.135, 7.409], [5.797, 6.709, 13.281], [4.638, 0.43, 9.903], [0.727, 4.237, 5.454], [7.413, 0.629, 14.056], [4.189, 10.134, 11.238], [9.451, 8.558, 10.11], [1.226, 7.245, 8.543], [0.24, 4.218, 8.528], [1.999, 5.987, 11.872], [5.361, 7.169, 7.026], [0.87, 9.965, 8.366], [9.397, 2.346, 5.421], [8.402, 8.335, 13.077], [0.769, 1.23, 10.199], [4.699, 8.564, 6.64], [10.038, 3.87, 9.898], [9.644, 3.925, 5.822], [10.428, 0.563, 9.042], [4.065, 1.922, 10.022], [9.261, 10.082, 9.633], [4.219, 6.012, 6.959], [7.773, 5.666, 8.054], [6.551, 6.678, 6.034], [1.434, 2.147, 11.354], [8.558, 1.937, 10.755], [8.542, 4.322, 11.964], [0.819, 9.331, 6.866], [6.251, 0.104, 14.991], [2.749, 7.837, 8.381], [1.814, 3.294, 6.301], [8.253, 7.686, 9.565], [2.411, 1.292, 12.293], [5.395, 6.812, 14.866], [8.265, 1.805, 14.715], [3.462, 5.516, 12.281], [6.019, 4.172, 6.689], [0.948, 5.666, 8.639], [7.001, 1.62, 11.116], [6.912, 0.878, 12.529], [9.992, 1.498, 7.788], [9.323, 8.487, 11.734], [1.41, 1.772, 5.89], [3.67, 3.48, 10.072], [2.364, 9.515, 6.416], [7.235, 5.285, 6.544], [4.471, 6.839, 12.382], [2.123, 3.372, 10.557], [0.392, 7.829, 9.863], [9.45, 3.213, 11.238], [6.955, 4.568, 11.67], [4.112, 3.984, 8.606], [5.928, 7.349, 8.554], [10.37, 1.303, 6.207], [6.8, 5.674, 10.495], [0.178, 2.761, 12.183], [1.483, 3.366, 7.899], [7.568, 8.026, 16.002], [6.26, 0.691, 9.995], [6.354, 3.121, 11.24], [3.489, 4.837, 13.762], [8.346, 4.826, 5.428], [6.683, 4.224, 19.482], [3.569, 5.297, 22.584], [10.568, 0.046, 22.581], [8.867, 1.24, 20.705], [7.068, 7.824, 22.394], [6.995, 6.679, 18.404], [8.87, 9.077, 20.725], [3.746, 8.221, 20.33], [3.634, 6.834, 18.91], [1.806, 6.921, 20.687], [3.84, 4.209, 19.213], [10.569, 3.823, 23.97], [2.667, 1.864, 18.496], [8.817, 2.529, 24.341], [9.021, 3.7, 20.179], [1.818, 1.16, 22.863], [4.55, 0.494, 17.544], [5.318, 7.782, 24.349], [3.569, 3.821, 23.966], [0.231, 9.118, 18.976], [5.32, 1.158, 22.864], [1.898, 0.978, 16.452], [0.813, 9.271, 14.632], [7.538, 9.258, 18.664], [3.567, 2.57, 22.38], [9.199, 10.37, 19.068], [0.492, 3.16, 15.821], [1.822, 4.969, 24.4], [3.568, 0.043, 22.578], [8.819, 6.415, 22.881], [1.818, 2.529, 24.334], [10.492, 6.04, 18.919], [9.55, 8.844, 15.676], [8.819, 10.226, 24.397], [10.569, 5.299, 22.588], [7.094, 8.156, 20.266], [10.568, 9.078, 23.976], [3.397, 2.553, 20.294], [5.419, 6.64, 20.728], [5.319, 2.528, 24.336], [10.561, 2.574, 22.382], [8.504, 5.22, 19.048], [5.319, 4.968, 24.399], [10.395, 7.717, 20.259], [10.56, 7.826, 22.395], [8.816, 7.783, 24.356], [7.472, 1.554, 18.338], [7.067, 2.572, 22.381], [5.408, 9.203, 20.406], [8.818, 1.162, 22.866], [7.204, 2.393, 20.143], [5.321, 6.41, 22.877], [7.07, 3.821, 23.969], [9.396, 7.421, 13.961], [5.286, 8.344, 17.138], [5.237, 5.551, 16.919], [2.054, 5.436, 19.122], [3.569, 9.077, 23.973], [7.071, 5.297, 22.586], [1.82, 10.224, 24.394], [0.254, 2.627, 20.143], [5.318, 10.224, 24.395], [1.816, 7.782, 24.348], [8.82, 4.97, 24.401], [3.622, 5.513, 15.618], [5.259, 5.557, 18.99], [7.069, 9.076, 23.975], [1.77, 3.981, 20.569], [1.819, 6.412, 22.878], [7.07, 0.044, 22.581], [3.566, 7.822, 22.392], [8.633, 6.57, 20.655], [8.778, 4.41, 17.257], [10.195, 7.417, 16.655], [2.978, 0.202, 17.821], [1.075, 3.812, 18.153], [3.165, 3.507, 16.18], [1.795, 9.238, 11.895], [1.839, 2.692, 16.824], [2.515, 7.258, 14.61], [9.078, 2.219, 16.669], [6.91, 7.812, 12.836], [10.293, 1.556, 18.507], [6.24, 7.175, 16.589], [2.454, 8.943, 14.995], [2.898, 9.723, 19.238], [0.882, 7.561, 12.656], [2.228, 5.828, 16.984], [0.123, 5.364, 16.59], [8.999, 10.392, 16.825], [2.798, 9.164, 16.606], [8.446, 9.766, 13.862], [5.29, 1.788, 20.614], [1.783, 1.374, 20.813], [3.417, 9.872, 13.843], [6.556, 10.328, 17.068]]}, "notes_on_the_results": {"known_limit": "Where our DFT code holds a lanthanide's 4f shell in the core, it uses pslibrary's PAW files with an added f projector. That projector was set by agreement with VASP, so a repeat in VASP isn't wholly independent. "}, "run_times": ["melt and quench of 2 cells with the learned potential PET-MAD, 64 runs (168 atoms): 2,543 to 5,725 s each on 4 vCPUs (AMD EPYC, Intel Xeon).", "r²SCAN relaxation in our DFT code, 128 runs (168 atoms): 115 to 1,198 s each on 16 vCPUs (AMD EPYC, Intel Xeon).", "HSE06 single point in our DFT code, 4 runs (168 atoms): 693 to 1,513 s each on 16 vCPUs (AMD EPYC, Intel Xeon)."]}